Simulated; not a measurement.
{"formula": "Ca2CdAs2", "space_group": "Cmc2_1", "property": "Seebeck coefficient against doping and temperature", "of": {"carriers": "electrons"}, "method": {"name": "Boltzmann equation at a constant relaxation time, on r²SCAN's bands with spin–orbit coupling and without rVV10", "program": "The DFT code and BoltzTraP2 26.3.1", "known_error": "In our only tests with gaps over 1 eV in r²SCAN, on three oxides and TiCoSb, whose gaps reach 2.2 eV, it fell short of all 14 measured coefficients, typically by a third. Our checks add no k-points between the lines that a note describes, so a value can occasionally be off by several times what they show, above all where many bands cross near an edge, as in a supercell."}, "notes": ["Each mass is that of one parabolic band with as many electrons and the same conductivity or Seebeck coefficient.", "The values without an axis are for grains of all orientations side by side.", "While one sign of carrier conducts, the coefficient depends on how the relaxation time changes with energy, and not on its length. The second set of values has scattering in proportion to the density of states, which in doped crystals missed measurements by more, nearly always falling short, and sometimes had the wrong sign.", "Doping only moves the Fermi level in the static crystal's bands, which is crude at 10²¹ per cm³. Phonon drag and polarons are left out, and whether the crystal can be so doped or so heated isn't calculated.", "The remaining notes are on the crystal's structure and ground state.", "The gap in r²SCAN+rVV10 is typically 20 to 30% too narrow, by our tests."], "values": {"net_doping_per_cm3": [1e+18, 1e+19, 1e+20, 1e+21], "seebeck_coefficient_microvolt_per_K": {"300 K": [-315, -174, -98, -36], "600 K": [-507, -321, -175, -73], "900 K": [-609, -414, -238, -104]}, "seebeck_coefficient_with_scattering_by_density_of_states_microvolt_per_K": {"300 K": [-216, -46, -2, -2], "600 K": [-347, -159, -29, -8], "900 K": [-442, -248, -83, -15]}, "seebeck_coefficient_by_axis_microvolt_per_K": {"a": {"300 K": [-361, -225, -114, -29], "600 K": [-552, -361, -193, -60], "900 K": [-629, -432, -246, -88]}, "b": {"300 K": [null, -140, -68, -70], "600 K": [-461, -277, -150, -116], "900 K": [-590, -398, -238, -146]}, "c": {"300 K": [-295, -146, -84, -30], "600 K": [-469, -285, -150, -72], "900 K": [-577, -384, -215, -110]}}, "conductivity_over_relaxation_time_1e18_per_ohm_m_s": {"300 K": [0.13, 1.1, 7.5, 38], "600 K": [0.083, 0.79, 6.3, 37], "900 K": [0.059, 0.58, 5.2, 35]}, "conductivity_over_relaxation_time_by_axis_1e18_per_ohm_m_s": {"a": {"300 K": [0.13, 1.3, 13, 78], "600 K": [0.12, 1.2, 11, 71], "900 K": [0.099, 0.98, 9.3, 63]}, "b": {"300 K": [null, 1.1, 4.4, 20], "600 K": [0.064, 0.58, 3.6, 22], "900 K": [0.039, 0.37, 3.1, 23]}, "c": {"300 K": [0.14, 1.1, 5.1, 17], "600 K": [0.067, 0.61, 4.1, 18], "900 K": [0.04, 0.39, 3.2, 18]}}, "undoped_seebeck_coefficient_microvolt_per_K": {"600 K": -431, "900 K": -248}, "undoped_seebeck_coefficient_with_scattering_by_density_of_states_microvolt_per_K": {"600 K": -866, "900 K": -495}, "undoped_seebeck_coefficient_by_axis_microvolt_per_K": {"a": {"600 K": -417, "900 K": -325}, "b": {"600 K": -362, "900 K": null}, "c": {"600 K": -531, "900 K": -215}}, "undoped_conductivity_over_relaxation_time_1e18_per_ohm_m_s": {"600 K": 7.2e-06, "900 K": 0.0012}, "undoped_conductivity_over_relaxation_time_by_axis_1e18_per_ohm_m_s": {"a": {"600 K": 1.1e-05, "900 K": 0.0019}, "b": {"600 K": 5.7e-06, "900 K": 0.00084}, "c": {"600 K": 5.4e-06, "900 K": 0.0008}}, "undoped_carriers_of_each_sign_per_cm3": {"600 K": 57000000000000.0, "900 K": 1.2e+16}, "fermi_level_above_the_conduction_band_bottom_eV": {"300 K": [-0.02, 0.06, 0.17, 0.37], "600 K": [-0.14, -0.01, 0.13, 0.36], "900 K": [-0.3, -0.12, 0.07, 0.33]}, "conductivity_mass_in_electron_masses": {"300 K": [0.21, 0.25, 0.38, 0.73], "600 K": [0.34, 0.36, 0.45, 0.76], "900 K": [0.48, 0.48, 0.54, 0.82]}, "seebeck_mass_in_electron_masses": {"300 K": [0.25, 0.35, 0.76, 1.2], "600 K": [0.55, 0.6, 0.83, 1.3], "900 K": [0.82, 0.83, 0.95, 1.3]}, "highest_power_factor_over_relaxation_time_1e10_W_per_m_K2_s": {"300 K": 7.5, "600 K": 22, "900 K": 39}, "doping_at_that_power_factor_per_cm3": {"300 K": 2e+20, "600 K": 3e+20, "900 K": 5e+20}, "seebeck_coefficient_at_that_power_factor_microvolt_per_K": {"300 K": -82, "600 K": -121, "900 K": -134}, "with_a_coefficient_of_at_least_100_microvolt_per_K": {"highest_power_factor_over_relaxation_time_1e10_W_per_m_K2_s": {"300 K": 7.1}, "doping_at_that_power_factor_per_cm3": {"300 K": 9e+19}, "seebeck_coefficient_at_that_power_factor_microvolt_per_K": {"300 K": -101}}, "gap_of_these_bands_eV": 1.34}, "structure": {"cell": {"a": 4.298, "b": 16.37, "c": 7.125}, "sites": [["Ca", "4a", 0, 0.0327, 0], ["Ca", "4a", 0, 0.2001, 0.3433], ["Cd", "4a", 0, 0.4015, 0.1643], ["As", "4a", 0, 0.1807, 0.7708], ["As", "4a", 0, 0.4356, 0.7879]], "relaxed_in": "r²SCAN+rVV10", "starting_structure": "a measured one from the Crystallography Open Database"}, "ground_state": {"method": "r²SCAN+rVV10", "program": "dft", "energy_above_hull_meV_per_atom": 0, "magnetic_order": "none"}, "notes_on_the_results": {"notes": ["The bands have a gap of 1.34 eV, against a gap of 1.39 eV without spin–orbit coupling.", "Within 0.3 eV of their bottom, the conduction bands have minima at Γ (one valley), at the zone-boundary point k = (0, 1, 0) (one valley, 0.09 eV higher) and at the zone-boundary point k = (0, 0, 0.5) (one valley, shared by 2 bands, 0.17 eV higher). Here k is in the reciprocal axes of the conventional cell. Valleys with a barrier of under 15 meV between them count as one. Where two bands cross, the interpolation can make the crossing look like a valley.", "The sums count the calculated bands' states within 1.2 eV of the band edges, with BoltzTraP2's limit on the Fermi function's argument (fd._FD_XMAX) set to 60. For the second set, our script finds the mean squared velocity at each energy in bins of 0.005 meV, on up to eight randomly shifted k-meshes.", "BoltzTraP2 interpolated the bands from 369 k-points that symmetry leaves distinct, and misses further points near the edges by about 1 meV. The crystal's lattice planes lie up to 8.2 Å apart, so each k-point near a band edge was put on a line of 12 across the zone, at right angles to those planes. As a check, the sums were repeated with lines of half as many, and with a Fourier series that is smoother from one line to the next, each time with other random shifts. That changes the given tables of Seebeck coefficients and conductivities by 5% or less, with a coefficient's size taken as at least 86 μV/K and at most 500. Any that it changes by over 5%, or doesn't give, is null, as is an axis's coefficient wherever its conductivity is. So is any mass or power factor that rests on one, or itself changes by over 10%, or whose best doping isn't settled.", "The undoped values hang on the gap, and the coefficient above all on the assumption that electrons and holes have the same relaxation time. At 600 and 900 K they hold only for a perfect crystal, since a real one's defects can outnumber so few carriers. At 300 K so few carriers cross the gap that they aren't given.", "The highest power factor is sought among the dopings of 10¹⁷ to 10²¹ per cm³ that give the coefficient the carriers' own sign, and leave the Fermi level within 0.5 eV of the gap. At 300 K its coefficient is under 100 μV/K in size, so the carriers' own conduction of heat would leave a poor thermoelectric."]}, "run_times": {"this_property": ["r²SCAN single point, 2 runs (10 atoms): 10 s (48 k-points) and 14 s (162 k-points) on 4 vCPUs.", "r²SCAN single point with band energies, 2 runs (10 atoms, 48 k-points): 16 s (bands at 4 k-points) and 24 s (bands at 66 k-points) on 4 vCPUs (Intel Xeon).", "r²SCAN+SOC single point with band energies, 4 runs (10 atoms, 48 k-points): from 11 s (bands at 4 k-points) to 42 s (bands at 74 k-points) on 16 vCPUs (AMD EPYC), summing to 1.7 min.", "r²SCAN+SOC single point with band energies (10 atoms, 48 k-points, bands at 215 k-points): 3.0 min on 16 vCPUs (Intel Xeon).", "BoltzTraP2, band interpolation and Boltzmann transport, 3 runs (10 atoms, 20 bands): from 26 s to 42 s (both of those: 369 irreducible k-points) on 4 vCPUs (AMD EPYC), summing to 1.8 min.", "BoltzTraP2, band interpolation and search for valleys (10 atoms, 20 bands, 160 irreducible k-points): 10 s on 4 vCPUs (AMD EPYC).", "Together these used 88 vCPU-minutes."]}}